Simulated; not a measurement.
{"material": "amorphous Ho₁O₀.₉₁N₀.₃₉ on Si", "family": "amorphous insulators on silicon, germanium and other cubic channels", "design": {"channel": "Si", "host": "Ho", "guest": null, "share": 0.4, "nitrogen": 0.3}, "what": "one periodic stack of amorphous Ho₁O₀.₉₁N₀.₃₉ and Si(001), with two interfaces", "formula": "Ho49N23O55Si88", "method": "A stack is periodic, with two abrupt interfaces on Si(001), and has no native oxide, interlayer, hydrogen or fixed charge. The insulator has just enough extra anions to take the electrons of the faces' cut bonds. The insulator was melted and quenched between the faces by the learned potential PET-MAD, with every mass set to 25 u, under restraints that keep the channel whole, its back bonds free of anions, the anions apart and the film unpolarised. Then r²SCAN relaxed it for up to about eight steps at one k-point, with the channel's inner planes held, and lined up the two sides by the potentials at their atoms. The insulator's edges are medians over 6 cells of the glass alone, which PET-MAD quenched and r²SCAN relaxed. They are from PBE0 with 1/ε∞ of exact exchange, in one snapshot of PET-MAD's zero-point and 300 K vibrations. The channel's edges are HSE06's at r²SCAN's lattice, with the valence edge raised as spin–orbit coupling raises r²SCAN's. The code is our DFT code, but for the channel's lattice and spin–orbit shift and the glass's ε∞, which are VASP's.", "check_against_measurements": {"summary": "This method failed its check, against internal photoemission from one group on 12 channels and photoemission from seven groups on silicon. Between channels, a change in the insulator's conduction edge over the channel's valence edge was 0.68 eV off (root mean square), where 0.5 was allowed and predicting no change gives 0.70. A change of insulator was 0.69 eV off for electrons, against 0.64, and 0.87 for holes, against 0.92. Without silica, both were about twice as far off as predicting no change. Against internal photoemission, the conduction edges of insulators other than silica lay 0.5 eV too low on silicon, on average, and 0.5 eV too high on germanium. Barriers for holes were 0.7 eV too high on average, and Al₂O₃'s and HfO₂'s on silicon 0.9 to 2.3 eV too high. Nine of the alloy channels weren't compared, SiGe among them. The channel's gap, which the barrier for electrons subtracts, is unchecked, as are the density, the permittivity and the bonds.", "properties": {}}, "known_limit": "Where our DFT code holds a lanthanide's 4f shell in the core, it uses pslibrary's PAW files with an added f projector. That projector was set by agreement with VASP, so a repeat in VASP isn't wholly independent.", "caveats": ["The potential feels no long-range field, and it sets where the ions near the interface end up, and so the interface's dipole. Melting eight pairs again in r²SCAN moved their mean barriers by up to 0.7 eV, and the standard errors leave that out.", "A stack has a gap if r²SCAN gives it over 0.3 eV at its one k-point. The others are averaged in, and the mean is unsound if they are the majority.", "The learned potential treated Ho as Y. DFT has Ho with its 4f shell in the core, so the edges leave out any 4f levels.", "By our own rule, a cell is partly crystallised if its cations' strongest Bragg peak is over half a perfect crystal's. Glassy ones have 0.15 to 0.4 of it, and some lie between.", "The hybrid's gaps of these glasses can miss those of real films by about 2 eV either way. Silica's is 9.9 eV against a measured 8.9 (Afanas'ev and Stesmans, 2000)."], "this_stack": {"electron_barrier_ev": 0.63, "hole_barrier_ev": 1.685, "r2scan_gap_at_one_k_point_ev": 1.123}, "mean_of_all_stacks": {"electron_barrier_ev": 0.949, "hole_barrier_ev": 1.363, "percent_with_a_gap": 80.0}, "partly_crystallised": false, "strongest_bragg_peak_of_the_cations": 0.262, "mean_atom_of_the_channel_faces": {"bonds_to_insulator_anions": 2.0, "bonds_to_insulator_cations": 0.0, "bonds_along_the_face": 0.0, "share_with_under_four_bonds": 0.062}, "largest_force_left_ev_angstrom": 0.174, "quench_ps": 13.8, "structure_from_learned_potential": {"lattice_angstrom": [[10.88, 0.0, 0.0], [0.0, 10.88, 0.0], [0.0, 0.0, 32.175]], "sites_fractional": [["Si", 0.985, 0.9703, 0.4266], ["Si", 0.2763, 0.2775, 0.416], ["Si", 0.0313, 0.5174, 0.4182], ["Si", 0.2249, 0.7339, 0.4246], ["Si", 0.5229, 0.0221, 0.4212], ["Si", 0.7309, 0.2259, 0.4244], ["Si", 0.4948, 0.4684, 0.434], ["Si", 0.7773, 0.7704, 0.426], ["Si", 0.1336, 0.3801, 0.3751], ["Si", 0.38, 0.1251, 0.3786], ["Si", 0.1219, 0.8713, 0.3799], ["Si", 0.3873, 0.6257, 0.3892], ["Si", 0.626, 0.3735, 0.3829], ["Si", 0.8796, 0.1205, 0.3835], ["Si", 0.6336, 0.8755, 0.382], ["Si", 0.8776, 0.6262, 0.3812], ["Si", 0.9992, 0.2489, 0.3387], ["Si", 0.2485, 0.9989, 0.3386], ["Si", 0.999, 0.7493, 0.3372], ["Si", 0.2633, 0.5107, 0.3386], ["Si", 0.5036, 0.253, 0.3376], ["Si", 0.7533, 0.0019, 0.3387], ["Si", 0.5018, 0.7499, 0.3414], ["Si", 0.7498, 0.5, 0.3396], ["Si", 0.125, 0.125, 0.2959], ["Si", 0.375, 0.375, 0.2959], ["Si", 0.125, 0.625, 0.2959], ["Si", 0.375, 0.875, 0.2959], ["Si", 0.625, 0.125, 0.2959], ["Si", 0.875, 0.375, 0.2959], ["Si", 0.625, 0.625, 0.2959], ["Si", 0.875, 0.875, 0.2959], ["Si", 0.0, 0.0, 0.2536], ["Si", 0.25, 0.25, 0.2536], ["Si", 0.0, 0.5, 0.2536], ["Si", 0.25, 0.75, 0.2536], ["Si", 0.5, 0.0, 0.2536], ["Si", 0.75, 0.25, 0.2536], ["Si", 0.5, 0.5, 0.2536], ["Si", 0.75, 0.75, 0.2536], ["Si", 0.125, 0.375, 0.2113], ["Si", 0.375, 0.125, 0.2113], ["Si", 0.125, 0.875, 0.2113], ["Si", 0.375, 0.625, 0.2113], ["Si", 0.625, 0.375, 0.2113], ["Si", 0.875, 0.125, 0.2113], ["Si", 0.625, 0.875, 0.2113], ["Si", 0.875, 0.625, 0.2113], ["Si", 0.0, 0.25, 0.1691], ["Si", 0.25, 0.0, 0.1691], ["Si", 0.0, 0.75, 0.1691], ["Si", 0.25, 0.5, 0.1691], ["Si", 0.5, 0.25, 0.1691], ["Si", 0.75, 0.0, 0.1691], ["Si", 0.5, 0.75, 0.1691], ["Si", 0.75, 0.5, 0.1691], ["Si", 0.125, 0.125, 0.1268], ["Si", 0.375, 0.375, 0.1268], ["Si", 0.125, 0.625, 0.1268], ["Si", 0.375, 0.875, 0.1268], ["Si", 0.625, 0.125, 0.1268], ["Si", 0.875, 0.375, 0.1268], ["Si", 0.625, 0.625, 0.1268], ["Si", 0.875, 0.875, 0.1268], ["Si", 0.0002, 0.9985, 0.0846], ["Si", 0.2502, 0.248, 0.0823], ["Si", 0.9971, 0.5049, 0.0821], ["Si", 0.2483, 0.7498, 0.0838], ["Si", 0.496, 0.0064, 0.0814], ["Si", 0.7429, 0.2578, 0.0833], ["Si", 0.5017, 0.496, 0.0831], ["Si", 0.7468, 0.7545, 0.0851], ["Si", 0.1282, 0.3788, 0.0408], ["Si", 0.3726, 0.1305, 0.0335], ["Si", 0.119, 0.8691, 0.0399], ["Si", 0.3765, 0.6251, 0.0432], ["Si", 0.615, 0.371, 0.0349], ["Si", 0.8745, 0.1309, 0.0458], ["Si", 0.627, 0.8811, 0.0417], ["Si", 0.8677, 0.6373, 0.0401], ["Si", 0.0052, 0.2406, 0.0008], ["Si", 0.2159, 0.016, 0.997], ["Si", 0.9652, 0.78, 0.9915], ["Si", 0.2749, 0.484, 0.9985], ["Si", 0.461, 0.2745, 0.9811], ["Si", 0.7703, 0.9979, 0.0012], ["Si", 0.5028, 0.7501, 0.0005], ["Si", 0.7173, 0.5343, 0.9982], ["O", 0.1295, 0.6194, 0.4365], ["O", 0.8357, 0.7975, 0.6396], ["N", 0.8941, 0.4033, 0.7163], ["O", 0.0466, 0.2379, 0.6283], ["N", 0.4449, 0.3025, 0.8273], ["Ho", 0.7752, 0.4985, 0.4752], ["O", 0.7532, 0.2434, 0.5763], ["O", 0.3084, 0.5449, 0.5338], ["O", 0.133, 0.1621, 0.8843], ["O", 0.8171, 0.1733, 0.8764], ["O", 0.9875, 0.9351, 0.8817], ["Ho", 0.6865, 0.4472, 0.7327], ["N", 0.0572, 0.0288, 0.4692], ["O", 0.3841, 0.7144, 0.6798], ["Ho", 0.5678, 0.1055, 0.6862], ["O", 0.9503, 0.8139, 0.7245], ["Ho", 0.9597, 0.8926, 0.516], ["Ho", 0.138, 0.7594, 0.7586], ["Ho", 0.246, 0.7372, 0.533], ["O", 0.6261, 0.9875, 0.8118], ["Ho", 0.2649, 0.0255, 0.4842], ["O", 0.6545, 0.6188, 0.5975], ["O", 0.6086, 0.0436, 0.5378], ["O", 0.1859, 0.5551, 0.965], ["O", 0.2182, 0.3545, 0.7349], ["O", 0.6639, 0.8971, 0.8985], ["O", 0.0305, 0.1208, 0.717], ["O", 0.7079, 0.6991, 0.465], ["Ho", 0.5224, 0.9961, 0.9368], ["Ho", 0.0242, 0.688, 0.8643], ["O", 0.6263, 0.245, 0.7458], ["O", 0.0381, 0.7328, 0.5453], ["Ho", 0.5875, 0.2533, 0.5254], ["Ho", 0.7541, 0.026, 0.5829], ["O", 0.6494, 0.7381, 0.7928], ["Ho", 0.8642, 0.6633, 0.5778], ["Ho", 0.6494, 0.2688, 0.8273], ["N", 0.8709, 0.901, 0.9755], ["O", 0.1132, 0.9524, 0.6419], ["Ho", 0.4334, 0.9963, 0.5741], ["O", 0.8251, 0.4948, 0.538], ["O", 0.3704, 0.3764, 0.4394], ["N", 0.3673, 0.7785, 0.7936], ["Ho", 0.6988, 0.5757, 0.8369], ["Ho", 0.8079, 0.9806, 0.8537], ["O", 0.2582, 0.0756, 0.8122], ["O", 0.007, 0.483, 0.883], ["O", 0.4603, 0.4998, 0.7373], ["O", 0.0832, 0.8713, 0.809], ["Ho", 0.509, 0.7051, 0.7414], ["Ho", 0.2321, 0.7498, 0.9486], ["Ho", 0.9462, 0.957, 0.6781], ["Ho", 0.5309, 0.8317, 0.8466], ["Ho", 0.3874, 0.9813, 0.7696], ["O", 0.5682, 0.2905, 0.6551], ["Ho", 0.6267, 0.7621, 0.6433], ["N", 0.9885, 0.7066, 0.9445], ["O", 0.2319, 0.9508, 0.5457], ["O", 0.6108, 0.6472, 0.9797], ["Ho", 0.2881, 0.8992, 0.6669], ["O", 0.1201, 0.5988, 0.8039], ["N", 0.0869, 0.2722, 0.5339], ["Ho", 0.1281, 0.0942, 0.5857], ["N", 0.767, 0.4971, 0.9496], ["N", 0.5142, 0.6265, 0.8699], ["O", 0.2614, 0.3761, 0.6516], ["Ho", 0.0062, 0.2318, 0.474], ["O", 0.9484, 0.0345, 0.5651], ["N", 0.3411, 0.084, 0.636], ["O", 0.6636, 0.3915, 0.882], ["N", 0.8773, 0.872, 0.4468], ["Ho", 0.7729, 0.7446, 0.9302], ["Ho", 0.4027, 0.2824, 0.6128], ["Ho", 0.5375, 0.4946, 0.9211], ["N", 0.378, 0.1859, 0.5413], ["O", 0.8229, 0.7146, 0.8657], ["Ho", 0.8475, 0.2077, 0.7429], ["O", 0.6199, 0.1295, 0.4386], ["Ho", 0.0517, 0.4394, 0.7646], ["O", 0.54, 0.9142, 0.7241], ["O", 0.4087, 0.9914, 0.8781], ["N", 0.7497, 0.4205, 0.7966], ["Ho", 0.202, 0.9342, 0.8626], ["O", 0.1095, 0.5839, 0.7088], ["N", 0.5276, 0.3902, 0.5721], ["O", 0.8651, 0.0383, 0.7886], ["O", 0.9716, 0.4382, 0.456], ["O", 0.2132, 0.2258, 0.4589], ["N", 0.2205, 0.7371, 0.8812], ["Ho", 0.414, 0.3111, 0.7609], ["Ho", 0.8839, 0.6489, 0.6866], ["Ho", 0.2132, 0.1838, 0.6877], ["N", 0.3851, 0.4083, 0.9714], ["Ho", 0.5079, 0.5729, 0.5435], ["O", 0.1978, 0.9637, 0.9478], ["Ho", 0.0113, 0.0597, 0.9325], ["O", 0.2481, 0.8072, 0.4684], ["N", 0.5651, 0.4675, 0.4813], ["Ho", 0.2726, 0.3477, 0.5156], ["Ho", 0.6804, 0.4134, 0.6145], ["O", 0.7702, 0.0502, 0.7026], ["N", 0.913, 0.5061, 0.6231], ["Ho", 0.0749, 0.0603, 0.7811], ["O", 0.4613, 0.9658, 0.463], ["Ho", 0.3476, 0.1888, 0.8715], ["Ho", 0.9881, 0.2904, 0.8642], ["Ho", 0.3007, 0.5257, 0.6937], ["Ho", 0.0334, 0.4064, 0.6637], ["N", 0.5008, 0.2143, 0.9337], ["Ho", 0.9343, 0.3416, 0.5722], ["O", 0.1096, 0.127, 0.9921], ["O", 0.2213, 0.936, 0.7296], ["Ho", 0.9869, 0.4941, 0.9496], ["O", 0.5985, 0.9688, 0.6269], ["N", 0.9473, 0.2693, 0.952], ["O", 0.7819, 0.2768, 0.4699], ["N", 0.4592, 0.7912, 0.5461], ["N", 0.4275, 0.8232, 0.9626], ["O", 0.7773, 0.8458, 0.5451], ["Ho", 0.7259, 0.9082, 0.7572], ["O", 0.7038, 0.0816, 0.965], ["Ho", 0.3225, 0.6211, 0.8371], ["Ho", 0.7358, 0.2713, 0.9348], ["Ho", 0.6066, 0.8587, 0.5052], ["O", 0.3863, 0.1418, 0.7241], ["O", 0.0095, 0.262, 0.797], ["N", 0.6841, 0.6492, 0.7009]]}, "structure_after_r2scan": {"lattice_angstrom": [[10.88, 0.0, 0.0], [0.0, 10.88, 0.0], [0.0, 0.0, 32.175]], "sites_fractional": [["Si", 0.9813, 0.9682, 0.4274], ["Si", 0.2738, 0.2747, 0.4183], ["Si", 0.0264, 0.5149, 0.4194], ["Si", 0.22, 0.7305, 0.4252], ["Si", 0.5191, 0.0215, 0.4225], ["Si", 0.7287, 0.2232, 0.4261], ["Si", 0.4917, 0.4645, 0.4365], ["Si", 0.7733, 0.7669, 0.4262], ["Si", 0.1319, 0.3786, 0.3766], ["Si", 0.3777, 0.1247, 0.3796], ["Si", 0.1195, 0.8706, 0.3807], ["Si", 0.3844, 0.6231, 0.3908], ["Si", 0.6241, 0.3727, 0.3846], ["Si", 0.8773, 0.119, 0.3846], ["Si", 0.6304, 0.875, 0.383], ["Si", 0.8754, 0.6249, 0.3814], ["Si", 0.998, 0.2477, 0.3393], ["Si", 0.2473, 0.9975, 0.3389], ["Si", 0.9982, 0.7483, 0.3374], ["Si", 0.2618, 0.5088, 0.3393], ["Si", 0.5028, 0.2521, 0.3381], ["Si", 0.7516, 0.0005, 0.3391], ["Si", 0.4995, 0.7486, 0.3418], ["Si", 0.7485, 0.4981, 0.3398], ["Si", 0.125, 0.125, 0.2959], ["Si", 0.375, 0.375, 0.2959], ["Si", 0.125, 0.625, 0.2959], ["Si", 0.375, 0.875, 0.2959], ["Si", 0.625, 0.125, 0.2959], ["Si", 0.875, 0.375, 0.2959], ["Si", 0.625, 0.625, 0.2959], ["Si", 0.875, 0.875, 0.2959], ["Si", 0.0, 0.0, 0.2536], ["Si", 0.25, 0.25, 0.2536], ["Si", 0.0, 0.5, 0.2536], ["Si", 0.25, 0.75, 0.2536], ["Si", 0.5, 0.0, 0.2536], ["Si", 0.75, 0.25, 0.2536], ["Si", 0.5, 0.5, 0.2536], ["Si", 0.75, 0.75, 0.2536], ["Si", 0.125, 0.375, 0.2113], ["Si", 0.375, 0.125, 0.2113], ["Si", 0.125, 0.875, 0.2113], ["Si", 0.375, 0.625, 0.2113], ["Si", 0.625, 0.375, 0.2113], ["Si", 0.875, 0.125, 0.2113], ["Si", 0.625, 0.875, 0.2113], ["Si", 0.875, 0.625, 0.2113], ["Si", 0.0, 0.25, 0.1691], ["Si", 0.25, 0.0, 0.1691], ["Si", 0.0, 0.75, 0.1691], ["Si", 0.25, 0.5, 0.1691], ["Si", 0.5, 0.25, 0.1691], ["Si", 0.75, 0.0, 0.1691], ["Si", 0.5, 0.75, 0.1691], ["Si", 0.75, 0.5, 0.1691], ["Si", 0.125, 0.125, 0.1268], ["Si", 0.375, 0.375, 0.1268], ["Si", 0.125, 0.625, 0.1268], ["Si", 0.375, 0.875, 0.1268], ["Si", 0.625, 0.125, 0.1268], ["Si", 0.875, 0.375, 0.1268], ["Si", 0.625, 0.625, 0.1268], ["Si", 0.875, 0.875, 0.1268], ["Si", 0.0014, 0.9979, 0.0849], ["Si", 0.2497, 0.2471, 0.0825], ["Si", 0.9985, 0.5035, 0.0826], ["Si", 0.2499, 0.7481, 0.0839], ["Si", 0.4967, 0.0049, 0.0818], ["Si", 0.7448, 0.2557, 0.083], ["Si", 0.5033, 0.4929, 0.0826], ["Si", 0.7466, 0.7545, 0.0856], ["Si", 0.128, 0.3776, 0.0405], ["Si", 0.3735, 0.1283, 0.0346], ["Si", 0.1205, 0.8679, 0.0405], ["Si", 0.3757, 0.6209, 0.0431], ["Si", 0.6195, 0.3679, 0.0331], ["Si", 0.8741, 0.1262, 0.0454], ["Si", 0.6255, 0.8789, 0.0418], ["Si", 0.8703, 0.6369, 0.0418], ["Si", 0.0051, 0.2366, 0.0013], ["Si", 0.2175, 0.0142, 0.9982], ["Si", 0.9696, 0.7773, 0.9944], ["Si", 0.2792, 0.4778, 0.9977], ["Si", 0.461, 0.2638, 0.9811], ["Si", 0.7714, 0.9906, 0.0009], ["Si", 0.5024, 0.7447, 0.001], ["Si", 0.7243, 0.5365, 0.9982], ["O", 0.1236, 0.6177, 0.4384], ["O", 0.855, 0.7767, 0.6404], ["N", 0.8943, 0.3699, 0.7191], ["O", 0.9968, 0.2171, 0.622], ["N", 0.4563, 0.2862, 0.8298], ["Ho", 0.7684, 0.494, 0.4757], ["O", 0.7416, 0.24, 0.574], ["O", 0.3064, 0.538, 0.5361], ["O", 0.1434, 0.1982, 0.884], ["O", 0.813, 0.1639, 0.8746], ["O", 0.0185, 0.9614, 0.8739], ["Ho", 0.7219, 0.4473, 0.7447], ["N", 0.0529, 0.0244, 0.4708], ["O", 0.324, 0.6892, 0.7009], ["Ho", 0.5615, 0.0697, 0.6799], ["O", 0.005, 0.7893, 0.7156], ["Ho", 0.9543, 0.8785, 0.5152], ["Ho", 0.1717, 0.7307, 0.7544], ["Ho", 0.241, 0.7288, 0.5328], ["O", 0.5961, 0.9606, 0.8007], ["Ho", 0.2577, 0.0156, 0.4855], ["O", 0.6537, 0.6092, 0.6039], ["O", 0.5997, 0.0368, 0.5378], ["O", 0.1935, 0.5455, 0.9626], ["O", 0.2334, 0.3249, 0.7399], ["O", 0.6715, 0.8877, 0.8964], ["O", 0.0322, 0.0976, 0.7192], ["O", 0.7046, 0.6948, 0.4655], ["Ho", 0.5267, 0.9806, 0.9359], ["Ho", 0.04, 0.6637, 0.8538], ["O", 0.6499, 0.2591, 0.7589], ["O", 0.0346, 0.7229, 0.5465], ["Ho", 0.5799, 0.2482, 0.5277], ["Ho", 0.7515, 0.0231, 0.5796], ["O", 0.6531, 0.7119, 0.7963], ["Ho", 0.8631, 0.6519, 0.5791], ["Ho", 0.6624, 0.2707, 0.8322], ["N", 0.868, 0.8888, 0.9771], ["O", 0.1242, 0.9657, 0.6441], ["Ho", 0.4265, 0.9834, 0.574], ["O", 0.8157, 0.4949, 0.5384], ["O", 0.3673, 0.3725, 0.4424], ["N", 0.3743, 0.7626, 0.7969], ["Ho", 0.7181, 0.5755, 0.8448], ["Ho", 0.8291, 0.9584, 0.8558], ["O", 0.2583, 0.0517, 0.8119], ["O", 0.0039, 0.4784, 0.8807], ["O", 0.4624, 0.4844, 0.7389], ["O", 0.0959, 0.8318, 0.8062], ["Ho", 0.5031, 0.6831, 0.7435], ["Ho", 0.2262, 0.7402, 0.9478], ["Ho", 0.9561, 0.9423, 0.6779], ["Ho", 0.5384, 0.817, 0.847], ["Ho", 0.4045, 0.9698, 0.7722], ["O", 0.567, 0.2625, 0.6548], ["Ho", 0.6574, 0.758, 0.6488], ["N", 0.9998, 0.703, 0.9483], ["O", 0.229, 0.9422, 0.5473], ["O", 0.6116, 0.6419, 0.9815], ["Ho", 0.2859, 0.8777, 0.6691], ["O", 0.1416, 0.57, 0.7996], ["N", 0.083, 0.267, 0.5355], ["Ho", 0.1118, 0.0917, 0.5842], ["N", 0.7764, 0.5114, 0.9487], ["N", 0.524, 0.615, 0.8718], ["O", 0.2474, 0.3286, 0.6551], ["Ho", 0.0058, 0.2273, 0.4748], ["O", 0.9453, 0.0184, 0.563], ["N", 0.372, 0.0544, 0.6421], ["O", 0.6671, 0.3825, 0.8874], ["N", 0.8742, 0.8676, 0.4468], ["Ho", 0.7919, 0.7379, 0.9319], ["Ho", 0.4003, 0.2587, 0.6152], ["Ho", 0.547, 0.4942, 0.9254], ["N", 0.3714, 0.177, 0.5463], ["O", 0.8464, 0.7271, 0.8659], ["Ho", 0.8482, 0.1765, 0.7453], ["O", 0.6155, 0.1291, 0.4408], ["Ho", 0.0566, 0.4084, 0.7645], ["O", 0.5331, 0.8775, 0.7163], ["O", 0.4141, 0.9744, 0.877], ["N", 0.795, 0.4233, 0.8078], ["Ho", 0.2208, 0.9023, 0.8577], ["O", 0.1017, 0.5327, 0.7089], ["N", 0.5182, 0.3824, 0.5763], ["O", 0.8629, 0.9966, 0.7896], ["O", 0.9659, 0.4358, 0.4573], ["O", 0.2118, 0.2205, 0.4615], ["N", 0.2227, 0.7103, 0.8805], ["Ho", 0.4403, 0.2963, 0.7634], ["Ho", 0.908, 0.6297, 0.6856], ["Ho", 0.233, 0.1478, 0.6973], ["N", 0.3914, 0.4017, 0.9716], ["Ho", 0.5037, 0.5651, 0.5465], ["O", 0.2065, 0.965, 0.9482], ["Ho", 0.0471, 0.0822, 0.9266], ["O", 0.2418, 0.8029, 0.4697], ["N", 0.5595, 0.4607, 0.4845], ["Ho", 0.2696, 0.3396, 0.5187], ["Ho", 0.6715, 0.3984, 0.6175], ["O", 0.7703, 0.0218, 0.7057], ["N", 0.9157, 0.4908, 0.6242], ["Ho", 0.0751, 0.0259, 0.7827], ["O", 0.4557, 0.9639, 0.4642], ["Ho", 0.3525, 0.1759, 0.8734], ["Ho", 0.9744, 0.2923, 0.859], ["Ho", 0.2915, 0.4816, 0.6987], ["Ho", 0.0208, 0.3657, 0.6635], ["N", 0.4921, 0.1939, 0.9346], ["Ho", 0.922, 0.339, 0.5706], ["O", 0.1138, 0.1279, 0.9916], ["O", 0.236, 0.9397, 0.7296], ["Ho", 0.9944, 0.4902, 0.947], ["O", 0.6237, 0.9533, 0.6263], ["N", 0.9465, 0.267, 0.9526], ["O", 0.782, 0.2724, 0.4716], ["N", 0.4545, 0.7828, 0.5458], ["N", 0.426, 0.8126, 0.9622], ["O", 0.772, 0.8384, 0.5448], ["Ho", 0.7182, 0.8776, 0.7563], ["O", 0.7031, 0.0705, 0.964], ["Ho", 0.3381, 0.6001, 0.8389], ["Ho", 0.7408, 0.2552, 0.9359], ["Ho", 0.6013, 0.8516, 0.5053], ["O", 0.4135, 0.1269, 0.7282], ["O", 0.0061, 0.2281, 0.7958], ["N", 0.7101, 0.6502, 0.7078]]}, "definitions": "The barrier for holes is the channel's valence edge less the insulator's, and that for electrons is the insulator's conduction edge less the channel's. By our own rule, the glass's valence edge passes over one filled level for every 20 anions, which in oxides usually puts it 0.2 to 0.7 eV under the highest, and with nitrogen can put it further. Its conduction edge passes over up to as many empty levels that are spread over fewer than ten atoms.", "run_times": ["r²SCAN and HSE06 on the channel's crystal in our DFT code (8 atoms): 26 s on 16 vCPUs (Intel Xeon).", "melt, quench and vibrations of the glass with PET-MAD, 6 runs (99 atoms): 2,277 to 2,701 s each on 4 vCPUs (AMD EPYC).", "r²SCAN relaxation of the glass in our DFT code, 6 runs (99 atoms): 150 to 256 s each on 16 vCPUs (AMD EPYC, Intel Xeon).", "levels of the glass in our DFT code, once with HSE06 and twice with dielectric-dependent PBE0, 6 runs (99 atoms): 302 to 2,046 s each on 16 vCPUs (AMD EPYC, Intel Xeon).", "melt and quench of the insulator on the channel with PET-MAD, 10 runs (215 atoms): 451 to 3,011 s each on 16 vCPUs (AMD EPYC, Intel Xeon).", "r²SCAN relaxation of the stack in our DFT code, 10 runs (215 atoms): 160 to 277 s each on 16 vCPUs (AMD EPYC, Intel Xeon)."]}